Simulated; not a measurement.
{"formula": "C20H24N2O14Rb2", "space_group": "P-1", "property": "band gap under pressure", "method": {"name": "r²SCAN+rVV10, from cells of slightly less and more volume with the shape and atoms relaxed, at 0 K", "program": "dft", "known_error": "In our tests of r²SCAN on nine mostly stiff crystals without moments, the gap's dE/d ln V was on average 1.0 eV from the measured one and its dE/dP 7 meV per GPa, though a soft crystal's error per GPa can be many times that."}, "notes": ["Its molecules, chains or layers are only weakly bound to one another, so the modulus, and any slope per GPa, is rough.", "The remaining notes are on the crystal's structure and ground state.", "The gap in r²SCAN+rVV10 is typically 20 to 30% too narrow, by our tests."], "structure": {"cell": {"a": 5.821, "b": 6.591, "c": 17.419, "alpha": 96.84, "beta": 92.44, "gamma": 115.51}, "sites": [["Rb", "2i", 0.1212, 0.2128, 0.3991], ["C", "2i", 0.0677, 0.1383, 0.1034], ["C", "2i", 0.0665, 0.0001, 0.9669], ["C", "2i", 0.0694, 0.8665, 0.8271], ["C", "2i", 0.3145, 0.7678, 0.3364], ["C", "2i", 0.3279, 0.2747, 0.1073], ["C", "2i", 0.3309, 0.1408, 0.9724], ["C", "2i", 0.4592, 0.2769, 0.0418], ["C", "2i", 0.4714, 0.1397, 0.9043], ["C", "2i", 0.4754, -0.0037, 0.7689], ["C", "2i", 0.4952, 0.806, 0.2736], ["O", "2i", 0.0409, 0.2355, 0.2369], ["O", "2i", 0.1194, 0.8019, 0.3242], ["O", "2i", 0.1303, 0.3601, 0.8262], ["O", "2i", 0.1934, 0.3073, 0.5641], ["O", "2i", 0.2986, 0.7381, 0.0933], ["O", "2i", 0.3515, 0.7599, 0.5589], ["O", "2i", 0.3606, 0.6938, 0.3957], ["N", "2i", 0.3348, 0.9929, 0.8371], ["H", "2i", -0.0157, 0.3342, 0.8554], ["H", "2i", 0.0528, 0.309, 0.7724], ["H", "2i", 0.0786, 0.279, 0.6059], ["H", "2i", 0.2867, 0.5957, 0.5602], ["H", "2i", 0.351, 0.3005, 0.5843], ["H", "2i", 0.3192, 0.1757, 0.7028], ["H", "2i", 0.3454, 0.7687, 0.5035], ["H", "2i", 0.3379, 0.9888, 0.211], ["H", "2i", 0.3369, 0.616, 0.9544], ["H", "2i", 0.3697, 0.8334, 0.7315], ["H", "2i", 0.4346, 0.3798, 0.1611], ["H", "2i", 0.411, 0.6481, 0.232]], "relaxed_in": "r²SCAN+rVV10", "starting_structure": "a measured one from the Crystallography Open Database"}, "values": {"gap_slope_with_pressure_meV_per_GPa": -121, "gap_slope_with_log_volume_eV": 2.15, "least_direct_gap_slope_with_log_volume_eV": 1.01, "hydrostatic_bulk_modulus_GPa": 17.8}, "ground_state": {"method": "r²SCAN+rVV10", "program": "dft", "energy_above_hull_meV_per_atom": 116, "band_gap_eV": 1.97, "magnetic_order": "none"}, "notes_on_the_results": {"notes": ["With 2% less and more volume (steps of 0.02 in ln V), and the shape and atoms relaxed, the pressure changes by +0.38 and −0.33 GPa, which is a bulk modulus of 17.8 GPa. Each 1% of volume changes a by 0.28%, b by 0.72% and c by 0.13%, and the angles too.", "The r²SCAN+rVV10 gap changes by −45 meV when squeezed and by +41 meV when stretched, so dE/d ln V is 2.15 eV and dE/dP is −121.1 meV per GPa.", "The least direct gap changes by −20 meV when squeezed and by +20 meV when stretched, so its dE/d ln V is 1.01 eV and its dE/dP is −56.9 meV per GPa."]}, "run_times": {"this_property": ["r²SCAN+rVV10 relaxation in a fixed cell, 11 runs (62 atoms, 70 k-points): from 24 s (1 step) to 99 s (8 steps) on 16 vCPUs, summing to 13 min.", "r²SCAN+rVV10 single point with band energies, 3 runs (62 atoms, 16 k-points, bands at 55 k-points): 18 to 21 s each on 16 vCPUs (AMD EPYC), summing to 58 s.", "Together these used 3.7 vCPU-hours."]}}